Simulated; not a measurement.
{"formula": "UTiF7", "space_group": "P2_1", "property": "Bader charges", "method": {"name": "r²SCAN+U (U = 1 eV on uranium and 1.4 eV on Ti), with Bader's analysis of the density", "program": "our DFT code", "known_error": "In our tests on over 100 crystals, our DFT code's and VASP's mean charges of an element differed by 0.01 e in the median, and by about 0.3 e at most, in perchlorates, where our DFT code's match a calculation with all the electrons."}, "notes": ["A Bader charge is not an oxidation state: in a salt it's usually smaller, and in an alloy it also counts how the atoms share the space.", "Our own script averages the atoms' charges, and gives any maximum of the density on a bond between two like atoms of a non-metal or metalloid to those atoms.", "The values leave out spin–orbit coupling.", "The remaining notes are on the crystal's structure and ground state.", "The ground state's moments on uranium are the spins alone, without the orbital moments that spin–orbit coupling brings. The real moments on uranium, and their order, may be quite different, or they may vanish.", "In our tests on five chlorides and bromides, the gap in r²SCAN with a U was up to 1.5 eV too narrow. We have tested no fluoride, whose gap may be several eV too narrow.", "r²SCAN+U can choose the wrong magnetic order, or give one to a crystal that really has none."], "caution": "The crystal's structure or ground state is in some doubt; see the notes after the results.", "structure": {"cell": {"a": 5.968, "b": 5.783, "c": 8.191, "beta": 101.35}, "sites": [["U", "2a", 0.1636, 0, 0.1982], ["Ti", "2a", 0.312, 0.0061, 0.7276], ["F", "2a", 0.0563, 0.7768, 0.7098], ["F", "2a", 0.0513, 0.6868, 0.0184], ["F", "2a", 0.0943, 0.2747, 0.7122], ["F", "2a", 0.276, 1.0019, 0.4908], ["F", "2a", 0.3567, 0.0107, 0.9652], ["F", "2a", 0.4415, 0.2615, 0.2522], ["F", "2a", 0.4368, 0.7396, 0.2649]], "relaxed_in": "r²SCAN+U (U = 1 eV on uranium and 1.4 eV on Ti)", "starting_structure": "a guess, made by putting other elements into another crystal's structure, and relaxing or resizing it with learned potentials"}, "values": {"mean_charges_e": {"U": 2.96, "Ti": 2.25, "F": -0.74}, "mean_basin_volumes_Å3": {"U": 15.8, "Ti": 8.1, "F": 15.3}}, "ground_state": {"method": "r²SCAN+U", "program": "our DFT code", "energy_above_hull_meV_per_atom": 0, "magnetic_order": "ferromagnetic", "kind_of_order_is_decided_in_this_method": false}, "notes_on_the_results": {"notes": ["The basins leave out 5% of the cell, where the density is under 0.001 electrons per bohr³.", "The remaining notes are on the crystal's structure and ground state.", "The magnetic order is undecided, since the lowest states are too close to rank with confidence."]}, "run_times": {"this_property": ["Our DFT code, r²SCAN+U single point with Bader charges (18 atoms, 160 k-points, spin-polarised): 1.8 min on 16 vCPUs (Intel Xeon)."]}}